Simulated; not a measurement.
{"formula": "BaPt2In2", "space_group": "C2/c", "property": "orbital make-up of the electronic states", "method": {"name": "r²SCAN, with Löwdin's projections of the states", "program": "our DFT code", "known_error": "In our tests on 61 crystals, our DFT code and VASP agreed within 0.05 eV on a centre and 1 point on a share nine times in ten, but another choice of orbitals often changes a share by 10 to 60% of itself, and typically moves a centre by 0.1 eV, or by 0.3 for an early metal's d and 0.7 for a metal's p."}, "notes": ["Our DFT code projects the states on free atoms' orbitals, made orthogonal by Löwdin's method, and our own script averages over energy, so counts and shares are approximate.", "A shell's centre is the mean energy of the middle 80% of its filled states, over all its element's atoms, and its marks are the means around their 10% and 90% points. Its count includes its share of the bonds, so a formally empty shell has one too.", "Energies are from the Fermi level, and states are counted down to −12 eV, or −17 for Ba 5p, In 5s and In 5p. A shell may have gaps between its marks, so its centre is a mean and needn't be a level. Weight in a distant band can pull a mark far out, and the centre too.", "Densities of states are of both spins, and are converged to about 5%, except beside narrow peaks and in dips. Those at the Fermi level are averaged over about 0.1 eV, so beside a steep edge they take in its tail.", "The rest of the states lies in shells that aren't named, such as most elements' outer s, or in no orbital, as between the atoms. Most metals' empty p shells aren't projected on, so their neighbours' counts and shares take in part of that weight.", "The empty d shell of Ba is projected on for the shares, and not for the counts.", "The d shell of Ba is wide enough to take in part of the neighbours' states, so its weight at the Fermi level can be too high.", "These states are calculated without spin–orbit coupling, which would split Ba 5p, In 5p and Pt 5d."], "structure": {"cell": {"a": 12.511, "b": 6.193, "c": 8.335, "beta": 127}, "sites": [["Ba", "4e", 0, 0.137, 0.25], ["Pt", "8f", 0.0784, 0.3683, 0.9643], ["In", "8f", 0.2004, 0.3619, 0.7818]], "relaxed_in": "r²SCAN", "starting_structure": "a guess, made by putting other elements into another crystal's structure, and relaxing or resizing it with learned potentials"}, "values": {"filled_shells": {"Ba 5p": {"electrons_per_atom": 6.0, "centre_eV": -13.77, "lower_mark_eV": -13.9, "upper_mark_eV": -13.3}, "Pt 5d": {"electrons_per_atom": 9.2, "centre_eV": -3.14, "lower_mark_eV": -4.6, "upper_mark_eV": -1.8}, "In 5s": {"electrons_per_atom": 1.3, "centre_eV": -5.79, "lower_mark_eV": -7.9, "upper_mark_eV": -1.5}, "In 5p": {"electrons_per_atom": 2.1, "centre_eV": -3.03, "lower_mark_eV": -6.8, "upper_mark_eV": -0.4}}, "states_at_the_fermi_level_per_eV_per_atom": 0.49, "mean_states_per_eV_per_atom_in_ranges_from_the_fermi_level": {"−1.5 to 0 eV": 0.42, "−0.3 to 0 eV": 0.47, "0 to 0.3 eV": 0.47, "0 to 1.5 eV": 0.52}, "shares_at_the_fermi_level_percent": {"In 5p": 42, "Pt 5d": 23, "Ba 5d": 17, "In 5s": 7, "the rest": 11}, "states_at_the_fermi_level_per_eV_per_atom_of_its_element": {"Ba 5d": 0.41, "Pt 5d": 0.28, "In 5s": 0.083, "In 5p": 0.51}}, "ground_state": {"method": "r²SCAN", "program": "our DFT code", "energy_above_hull_meV_per_atom": 9, "magnetic_order": "none"}, "notes_on_the_results": {"notes": ["Within 1.5 eV of the Fermi level the density of states, per eV and atom and averaged over about 0.1 eV, is highest (0.63) at +1.00 eV. Within 1.5 eV of the Fermi level it is lowest (0.36) at −0.65 eV.", "The remaining notes are on the crystal's structure and ground state.", "Another structure of this formula, one from the Materials Project in space group I4/mmm, lies 7 meV per atom below the crystal."]}, "run_times": {"this_property": ["Our DFT code, r²SCAN single point with density of states, 2 runs (10 atoms, 7×7×7 k-mesh, 13×13×13 k-mesh for the density of states): 41 s to 2.2 min each on 16 vCPUs.", "Of these, the runs added for the analysis of the shells (methods run: r²SCAN) used 35 vCPU-minutes.", "Of these, the runs added for the analysis of the Fermi level (methods run: r²SCAN) used 11 vCPU-minutes.", "A calculation may also rest on runs that weren't added for it."]}}